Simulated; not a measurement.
{"formula": "Ca2NiOsO6", "space_group": "P2_1/c", "property": "Bader charges", "method": {"name": "r²SCAN+U (U = 2.4 eV on Ni), with Bader's analysis of the density", "program": "our DFT code", "known_error": "In our tests on over 100 crystals, our DFT code's and VASP's mean charges of an element differed by 0.01 e in the median, and by about 0.3 e at most, in perchlorates, where our DFT code's match a calculation with all the electrons."}, "notes": ["A Bader charge is not an oxidation state: in a salt it's usually smaller, and in an alloy it also counts how the atoms share the space.", "Our own script averages the atoms' charges, and gives any maximum of the density on a bond between two like atoms of a non-metal or metalloid to those atoms.", "Electrons between the atoms, as in an electride, count as an atom's unless the density has a maximum there.", "The values leave out spin–orbit coupling.", "The remaining notes are on the crystal's structure and ground state.", "The magnetic orders were compared without spin–orbit coupling, which is strong on Os, and can change which is lowest.", "r²SCAN+U can choose the wrong magnetic order, or give one to a crystal that really has none."], "caution": "The crystal's structure or ground state is in some doubt; see the notes after the results.", "values": {"mean_charges_e": {"Ca": 1.61, "Ni": 1.36, "Os": 2.51, "O": -1.18}, "mean_basin_volumes_Å3": {"Ca": 11.1, "Ni": 8.6, "Os": 9.9, "O": 12.1}}, "structure": {"cell": {"a": 5.352, "b": 5.558, "c": 9.274, "beta": 124.7}, "sites": [["Ca", "4e", 0.2327, 0.0592, 0.7483], ["Ni", "2a", 0, 0, 0], ["Os", "2d", 0.5, 0, 0.5], ["O", "4e", 0.1594, 0.194, 0.4508], ["O", "4e", 0.2677, 0.7116, 0.4524], ["O", "4e", 0.3522, 0.0278, 0.2582]], "relaxed_in": "r²SCAN+U (U = 2.4 eV on Ni)", "starting_structure": "a calculated one from the Materials Project"}, "ground_state": {"method": "r²SCAN+U", "program": "our DFT code", "energy_above_hull_meV_per_atom": 0, "magnetic_order": "ferrimagnetic"}, "notes_on_the_results": {"notes": ["The remaining notes are on the crystal's structure and ground state.", "The crystal comes out as a metal with its U, which suits insulators: a U favours moments, and an order of charges or orbitals that would open a gap can be missed.", "Spin–orbit coupling takes the ground state's density of states at the Fermi level from 0.24 to 0.15 per eV per atom."]}, "run_times": {"this_property": ["Our DFT code, r²SCAN+U single point with Bader charges (20 atoms, 392 k-points, spin-polarised): 1.9 min on 16 vCPUs (AMD EPYC)."]}}